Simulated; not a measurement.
{"formula": "As2Te3", "space_group": "C2/m", "property": "a dopant's or impurity's charge states, levels and formation energy", "of": {"defect": "B on As's site", "site": ["As", "4i", 0.2951, 0, 0.8586]}, "series": ["Guests on As's site in As2Te3 (C2/m)", "B on As's site in different crystals"], "results": {"r²SCAN+rVV10": {"method": {"name": "r²SCAN+rVV10 supercell at one k-point, searched from several starting structures in PBEsol, corrected for its size, and set against HSE06's band edges", "program": "VASP 6.6.1 for the supercells and the alignment of the band edges, and our DFT code for the host's permittivities, gap in HSE06 and competing phases, with our own scripts for the search, the relaxations and the size correction", "known_error": "As it's run here, against 16 measured levels of s and p elements on a site (12 in Si or Ge), this method was 0.09 eV off on average, or 7% of the gap (34% at worst), where guessing mid-gap is 31% off. That passed our mark. It gave no value for 2 more. For impurities of all sorts it missed our pass mark in Ge, since it lacked over a fifth of the levels and it often mistook the change from one guest to another: 29 levels were 24% of the gap off on average, and mostly too high. The tests of the method as it's run here weren't blind: the calculation, and our rules for which values count, were refined after results on those cases had been seen, though nothing was fitted to them. Formation energies were checked only for 8 interstitial 3d metals in Si, and were 0.43 eV (16%) from measured ones on average, and mostly too low.", "formation_energies": "They are VASP's, and aren't shifted to our DFT code's, since no repeat in that code gave one. Only one of the host's elements is set by our DFT code's formation energy of the host. VASP's PAW files here are lighter, and on 247 binary compounds such files' formation energies differed from our DFT code's by 2% on average, but by up to 0.6 eV an ion in oxides."}, "values": {"stable_charges": null, "transition_levels": null, "formation_energy_with_fermi_level_at_valence_band_top_eV": null, "formation_energy_with_fermi_level_in_mid_gap_eV": null}}, "HSE06": {"method": {"name": "HSE06 supercell at one k-point, with the atoms relaxed from where r²SCAN+rVV10 left them after a search in PBEsol, and corrected for its size", "program": "Our DFT code, after the semilocal runs in VASP 6.6.1, with our own scripts for the search, the relaxations and the size correction", "known_error": "As it's run here, against 18 measured levels of s and p elements on a site (13 in Si or Ge), this method was 0.08 eV off on average, or 9% of the gap (36% at worst), and mostly too high, where guessing mid-gap is 32% off. That passed our mark. For impurities of all sorts it missed our pass mark in Ge, since it lacked over a fifth of the levels and it often mistook the change from one guest to another: 30 levels were 24% of the gap off on average, and mostly too high. The tests of the method as it's run here weren't blind: the calculation, and our rules for which values count, were refined after results on those cases had been seen, though nothing was fitted to them."}, "values": {"stable_charges": null, "transition_levels": null}}, "DD-RSH-CAM": {"method": {"name": "DD-RSH-CAM supercell at one k-point, with the atoms relaxed from where r²SCAN+rVV10 left them after a search in PBEsol, and corrected for its size", "program": "Our DFT code, after the semilocal runs in VASP 6.6.1, with our own scripts for the search, the relaxations and the size correction", "known_error": "As it's run here, against 16 measured levels of s and p elements on a site (13 in Si or Ge), this method was 0.10 eV off on average, or 10% of the gap (42% at worst), and mostly too high, where guessing mid-gap is 31% off. That passed our mark. It gave no value for 2 more. For impurities of all sorts it missed our pass mark in Ge, since it lacked over a fifth of the levels and it often mistook the change from one guest to another: 30 levels were 23% of the gap off on average, and mostly too high. The tests of the method as it's run here weren't blind: the calculation, and our rules for which values count, were refined after results on those cases had been seen, though nothing was fitted to them."}, "values": {"stable_charges": null, "transition_levels": null}}}, "explaining_quantities": {"about": "These are for the first supercell, and the charges that came out stable, except those whose energy is only an estimate. Each functional relaxes from the last one's structure, and stops once it's predicted to gain under 8 meV more (16 in r²SCAN, after its first step), so distances may be a few hundredths of an Å off its own minimum, or still the last one's. One k-point can split bonds that should be equal, by as much as 6% for a soft centre in a narrow gap, and so a splitting of that size doesn't show a real distortion. A guest's move off its site may be false too. Orbitals are Kohn–Sham ones at the supercell's one k-point, which misses the band edges, and count from that functional's own valence-band top with no correction for the cell's charge, so they aren't transition levels. The nearest atoms needn't all be bonded.", "host_band_edges_on_r²SCAN+rVV10's_structure_with_the_mean_potentials_aligned": {"r²SCAN+rVV10": {"valence_band_top_eV": 0.0, "conduction_band_bottom_eV": 0.52}, "HSE06": {"valence_band_top_eV": -0.15, "conduction_band_bottom_eV": 0.61}}, "r²SCAN+rVV10": {"moments_and_shares": "within VASP's atomic spheres", "nearest_atoms_of_the_replaced_atom_Å": {"Te": [2.73, 2.83, 2.83, 2.93, 2.93, 3.02]}, "by_charge": {"0": {"is_settled": false, "nearest_atoms_Å": {"Te": [2.31, 2.31, 2.31], "As": [3.49, 3.49]}, "guest_off_its_site_Å": 1.09, "largest_move_of_a_host_atom_Å": 1.23, "the_cell's_moment_μB": 0, "highest_filled_orbital": {"eV": -0.15, "percent_on_the_guest": 0}, "lowest_empty_orbital": {"eV": 0.74, "percent_on_the_guest": 0}}}}, "HSE06": {"moments_and_shares": "Hirshfeld's and Voronoi's, in our DFT code", "nearest_atoms_of_the_replaced_atom_Å": {"Te": [2.7, 2.82, 2.82, 2.92, 2.92, 3.01]}, "by_charge": {"0": {"is_settled": false, "nearest_atoms_Å": {"Te": [2.28, 2.29, 2.29], "As": [3.46, 3.46]}, "guest_off_its_site_Å": 1.09, "largest_move_of_a_host_atom_Å": 1.2, "the_cell's_moment_μB": 0, "highest_filled_orbital": {"eV": -0.18, "percent_on_the_guest": 0}, "lowest_empty_orbital": {"eV": 1.0, "percent_on_the_guest": 1}}}}, "DD-RSH-CAM": {"moments_and_shares": "Hirshfeld's and Voronoi's, in our DFT code", "nearest_atoms_of_the_replaced_atom_Å": {"Te": [2.72, 2.82, 2.82, 2.93, 2.93, 3.0]}, "by_charge": {"0": {"is_settled": false, "nearest_atoms_Å": {"Te": [2.28, 2.3, 2.3], "As": [3.48, 3.48]}, "guest_off_its_site_Å": 1.1, "largest_move_of_a_host_atom_Å": 1.22, "the_cell's_moment_μB": 0, "highest_filled_orbital": {"eV": -0.17, "percent_on_the_guest": 0}, "lowest_empty_orbital": {"eV": 0.87, "percent_on_the_guest": 0}}}}}, "structure": {"host": {"relaxed_in": "r²SCAN+rVV10", "relaxed_by": "our DFT code", "cell": {"a": 14.613, "b": 4.022, "c": 9.989, "beta": 94.73}, "sites": [["As", "4i", 0.1175, 0, 0.4386], ["As", "4i", 0.2951, 0, 0.8586], ["Te", "4i", 0.1283, 0, 0.9679], ["Te", "4i", 0.2785, 0, 0.3361], ["Te", "4i", 0.4653, 0, 0.7121]], "starting_structure": "a measured one from the Crystallography Open Database"}, "defect_in_r²SCAN+rVV10": {"supercell_vectors_Å": [[-0.856, 0.0, 9.952], [7.307, -10.054, 0.024], [7.307, 10.054, 0.024]], "the_16_nearest_atoms_from_the_guest_by_charge_Å": {"0, not settled": [["Te", -1.44, 0.0, 1.74], ["Te", -0.31, -1.98, -1.14], ["Te", -0.31, 1.98, -1.14], ["Te", 2.29, 0.0, 0.27], ["As", 2.24, -1.99, -1.79], ["As", 2.23, 2.0, -1.8], ["Te", 1.81, -2.14, 2.68], ["Te", 1.81, 2.14, 2.68], ["As", -1.68, 0.0, -3.52], ["As", -0.72, -2.0, 3.63], ["As", -0.71, 2.01, 3.63], ["As", 0.72, -4.16, 1.0], ["As", 0.72, 4.16, 1.0], ["Te", 0.82, 0.0, -4.35], ["Te", -3.96, -2.0, -0.38], ["Te", -3.96, 2.0, -0.38]]}}}, "notes": {"on all the methods": ["Charges from 0 to −2 were calculated, in a supercell of 50 atoms whose images lie 10.0 Å apart. There, at one mean-value k-point, away from Γ, VASP relaxed 34 defect structures with PBEsol, and then, with r²SCAN+rVV10, the best at each charge that the defect held. A relaxation stops, often at its first step in the second functional, once it is predicted to gain under 4 meV more in the first or 8 meV in the second (16 after its first step), and that gain is counted. One that runs out of steps may have up to 50 meV left. The size correction (after Kumagai and Oba) uses a static permittivity of 21 to 140 by axis. Each of two sites of As had its own search through the charges. The numbers here are for the site As2, on which the defect costs least in PBEsol at a charge of −2.", "At a charge of 0, −1 and −2 at least one starting structure didn't settle, or moved atoms too far out for this cell, and is left out. No run was made at a positive charge, since the search stops where PBEsol shows no level of the defect's own for more holes, so such a state isn't ruled out.", "The levels on the other site are only for information, and are from r²SCAN+rVV10's energies, counted from HSE06's valence-band top. On As1 it costs 0.36 eV more in mid-gap, and has no level in the gap, though that isn't settled. On As1 the levels aren't settled, since at a charge of −2 a rearrangement reached the far half of the cell. Started from the same rearrangement, the perfect supercell gains nothing that matters in PBEsol, so the rearrangement is the defect's own, and reaches too far for this cell. So a lower state on another site may have been missed.", "Only the nearest neighbours are listed, so longer bonds may be left out.", "An element's sites are numbered in the order in which the structure lists them.", "Every value leaves out spin–orbit coupling, which in r²SCAN+rVV10 narrows the host's gap by 0.14 eV (26%).", "The host was relaxed with its symmetry kept. On a coarser k-mesh that both codes took, VASP's gap with the supercell's PAW files differs from our DFT code's in HSE06 by −0.042 eV (−5.5%), and in DD-RSH-CAM by −0.019 eV (−3.1%). The conduction-band bottom is set by our DFT code's gap, so depths below it from VASP's cells would change by as much against VASP's own.", "DD-RSH-CAM's share of exact exchange comes from the electronic permittivity in r²SCAN, and wasn't made self-consistent. Fitted to the screening in the random-phase approximation on r²SCAN's bands, its inverse range is 1.20 Å⁻¹.", "The search can miss a lower structure. In the quickest 59 settled defects of a random sample, twelve further random starting structures at each charge that they held lowered the least energy at some Fermi level by over 0.1 eV in 8, in r²SCAN's first supercell, and by up to 1.3 eV (26% of that gap). This record's search had no such random structures.", "These energies are the first supercell's alone, at one k-point. ", "To scale any error here, 0.1 eV is 13% of this crystal's gap in HSE06. The tests and other runs of ours that the methods' notes cite mostly used earlier builds of the programs."], "on r²SCAN+rVV10": ["The band edges are HSE06's, by our DFT code, 0.8 eV apart, with the top placed by VASP. Aligned by the mean electrostatic potential, HSE06's valence-band top lies 0.15 eV below r²SCAN+rVV10's, and its conduction-band bottom 0.09 eV above r²SCAN+rVV10's, whose gap is 0.52 eV with the supercell's settings. Unless it is said below, a deep level stays put while those edges move, so its depth changes by that edge's shift.", "The defect's levels aren't settled, since at a charge of 0, −1 and −2 a rearrangement reached the far half of the cell. Started from the same rearrangement, the perfect supercell gains nothing that matters in PBEsol, so the rearrangement is the defect's own, and reaches too far for this cell.", "The study goes on without counting those runs of the defect, so none of the numbers below is settled. That leaves no calculated state at a charge of −1 and −2, though one there may be stable. It may lie far lower, so any formation energy below may be far too high, and any charge beyond those that were calculated is a guess. The states that are counted give no level in the gap.", "Formation energy, not settled: 1.16 eV with the Fermi level in mid-gap (1.16 eV at the valence-band top and 1.16 eV at the conduction-band bottom), under the conditions of growth that favour the defect most, with chemical potentials, counted from the elements at 0 K, of −0.24 eV for B and −0.02 eV for As, in equilibrium with elemental Te and solid B₆As from the Materials Project.", "These further numbers aren't settled. States at a charge of 0 and −2 aren't counted, since a rearrangement reached the far half of the cell. If they are counted, then by r²SCAN+rVV10's own states, at 0 and −2, the charge is 0 throughout the gap, and the uncounted state at a charge of −2 misses being stable by 0.29 eV. In PBEsol the perfect supercell rearranges too, and falls by 0.13 eV, so a rearranged cell's energy may include a gain that isn't the defect's. The formation energy in mid-gap is then 0.96 eV, under the conditions of growth that favour the defect most.", "The chemical potentials rest on energies at 0 K in r²SCAN+rVV10, by our DFT code, of the elements, the host and any competing phases, each relaxed within its symmetry and searched for lower magnetic states in small cells. Those phases were picked from lists of known and predicted crystals by earlier calculations and learned potentials' estimates, so one may have been missed. Unmeasured cells that seem to be only the host with a little of the guest weren't counted."], "on HSE06": ["The defect's levels aren't settled, since at a charge of 0, −1 and −2 a rearrangement reached the far half of the cell. Started from the same rearrangement, the perfect supercell gains nothing that matters in PBEsol, so the rearrangement is the defect's own, and reaches too far for this cell. The study goes on without counting those runs of the defect, so none of the numbers below is settled. That leaves no calculated state at a charge of −1 and −2, though one there may be stable. It may lie far lower, so any formation energy below may be far too high, and any charge beyond those that were calculated is a guess.", "Our DFT code then relaxed the perfect cell and three of the defect's structures in HSE06, on the same lattice but without dispersion forces. The perfect cell's atoms moved by up to 0.03 Å, which gained 0.08 eV, and the defect's structures were given the same moves beforehand. The valence-band top and the gap of 0.73 eV are HSE06's by our DFT code for the crystal's own cell, whose atoms were relaxed likewise, but on a k-mesh and with its symmetry kept. That narrowed the gap by 0.03 eV.", "At each structure's end our DFT code searched for a lower electronic state, with the net spin free. The atoms were held in that search, so it can miss a state that is lower only once they have moved. For the states that count it found none more than 0.03 eV lower.", "The states that are counted give no level in the gap.", "Counting from the valence-band top, the study from r²SCAN+rVV10's energies, in HSE06's gap of 0.76 eV on r²SCAN's structure, has no level in the gap.", "The defect's own relaxation in HSE06 gained 0.03 eV at 0.", "These further numbers aren't settled. States at a charge of 0 and −2 aren't counted, since a rearrangement reached the far half of the cell before the hybrid's own relaxation. If they are counted, then by HSE06's own states, at 0 and −2, the charge is 0 throughout the gap, and the uncounted state at a charge of −2 misses being stable by 0.29 eV. In PBEsol the perfect supercell rearranges too, and falls by 0.13 eV, so a rearranged cell's energy may include a gain that isn't the defect's."], "on DD-RSH-CAM": ["The defect's levels aren't settled, since at a charge of 0, −1 and −2 a rearrangement reached the far half of the cell. Started from the same rearrangement, the perfect supercell gains nothing that matters in PBEsol, so the rearrangement is the defect's own, and reaches too far for this cell. The study goes on without counting those runs of the defect, so none of the numbers below is settled. That leaves no calculated state at a charge of −1 and −2, though one there may be stable. It may lie far lower, so any formation energy below may be far too high, and any charge beyond those that were calculated is a guess.", "Our DFT code then relaxed the perfect cell and three of the defect's structures in DD-RSH-CAM, on the same lattice but without dispersion forces. The perfect cell's atoms moved by up to 0.02 Å, which gained 0.02 eV, and the defect's structures were given the same moves beforehand. The valence-band top and the gap of 0.60 eV are DD-RSH-CAM's by our DFT code for the crystal's own cell, whose atoms were relaxed likewise, but on a k-mesh and with its symmetry kept. That hardly changed the gap. DD-RSH-CAM's share of exact exchange falls from 100% at short range to 3% at long range, which is the inverse of the crystal's electronic permittivity, and is half way between at 0.4 Å.", "At each structure's end our DFT code searched for a lower electronic state, with the net spin free. The atoms were held in that search, so it can miss a state that is lower only once they have moved. For the states that count it found none more than 0.03 eV lower.", "The states that are counted give no level in the gap.", "Counting from the valence-band top, the study from r²SCAN+rVV10's energies, in HSE06's gap of 0.8 eV, has no level in the gap.", "The defect's own relaxation in DD-RSH-CAM gained 0.03 eV at 0.", "These further numbers aren't settled. States at a charge of 0 and −2 aren't counted, since a rearrangement reached the far half of the cell before the hybrid's own relaxation. If they are counted, then by DD-RSH-CAM's own states, at 0 and −2, the charge is 0 throughout the gap, and the uncounted state at a charge of −2 misses being stable by 0.45 eV. In PBEsol the perfect supercell rearranges too, and falls by 0.13 eV, so a rearranged cell's energy may include a gain that isn't the defect's."]}, "run_times": ["HSE06 single point, with a search for lower states, in our DFT code (50 atoms): 271 s on 8 vCPUs (AMD EPYC).", "HSE06 relaxation, with a search for lower states, in our DFT code, 4 runs (50 atoms): 207 to 403 s each on 8 vCPUs (AMD EPYC, Intel Xeon).", "HSE06 band edges of the host in our DFT code (10 atoms): 23 s on 16 vCPUs (AMD EPYC).", "HSE06 relaxation of the host's own cell in our DFT code (10 atoms): 131 s on 8 vCPUs (Intel Xeon).", "HSE06 band edges of the host in our DFT code (10 atoms): 117 s on 8 vCPUs (Intel Xeon).", "DD-RSH-CAM single point, with a search for lower states, in our DFT code (50 atoms): 339 s on 8 vCPUs (Intel Xeon).", "DD-RSH-CAM relaxation, with a search for lower states, in our DFT code, 4 runs (50 atoms): 301 to 667 s each on 8 vCPUs (AMD EPYC, Intel Xeon).", "DD-RSH-CAM band edges of the host in our DFT code (10 atoms): 25 s on 16 vCPUs (AMD EPYC).", "DD-RSH-CAM relaxation of the host's own cell in our DFT code (10 atoms): 118 s on 8 vCPUs (Intel Xeon).", "DD-RSH-CAM band edges of the host in our DFT code (10 atoms): 53 s on 8 vCPUs (AMD EPYC)."]}